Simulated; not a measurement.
{"formula": "RbZnF3", "space_group": "P6_3/mmc", "property": "refractive index and optical absorption", "method": {"name": "r²SCAN by independent particles, moved to HSE06's gap, without excitons, local fields, phonons or spin–orbit coupling", "program": "dft", "known_error": "In our tests on 54 crystals with direct gaps over 1.2 eV, it missed the refractive index measured below the gap by 3% on average, while Abbe numbers were about a quarter too high, and absorption near the edge was often only half the measured."}, "notes": ["The onsets rest on HSE06's gap, which is too narrow in such halides, and leave out excitons, which lower a real edge and so take back part of that error. In our tests on five, that gap lay from 1.5 eV under the measured edge of absorption to 0.3 above it.", "The remaining notes are on the crystal's structure and ground state.", "The gap of a halide in r²SCAN is typically 25 to 35% too narrow, by our tests."], "values": {"refractive_index_at_long_wavelengths": 1.49, "electronic_permittivity": 2.23, "refractive_index_at_589_nm": 1.5, "birefringence_at_long_wavelengths": 0.002, "birefringence_at_589_nm": 0.002, "abbe_number": 96, "onset_of_direct_absorption_at_1_per_μm_eV": 7.97, "onset_above_band_gap_eV": 1.23, "onset_of_direct_absorption_at_10_per_μm_eV": 8.35, "direct_absorption_at_589_nm_per_μm": 0, "efficiency_of_an_ideal_solar_cell_0.5_μm_thick_by_direct_absorption_percent": 0.0}, "measured": ["Measured on RbZnF3 (Pm-3m): refractive index 1.508 (powder, at 589 nm, grain immersion)."], "structure": {"cell": {"a": 5.889, "c": 14.405}, "sites": [["Rb", "2b", 0, 0, 0.25], ["Rb", "4f", "1/3", "2/3", 0.0957], ["Zn", "2a", 0, 0, 0], ["Zn", "4f", "1/3", "2/3", 0.6536], ["F", "6h", 0.5167, 0.0334, 0.25], ["F", "12k", 0.1656, 0.3312, 0.5799]], "relaxed_in": "r²SCAN", "starting_structure": "a measured one from the Crystallography Open Database"}, "ground_state": {"method": "r²SCAN", "program": "dft", "energy_above_hull_meV_per_atom": 0, "magnetic_order": "none"}, "notes_on_the_results": {"notes": ["Every transition is moved up by 1.70 eV, which makes the least direct gap 6.74 eV, as in HSE06. That is also its band gap.", "The transition across r²SCAN's least direct gap, at Γ, is forbidden or nearly so: its Kane energy 2|p|²/m is under 0.01 eV. The first transition at that point whose mean Kane energy is 1 eV or more lies 1.42 eV higher.", "Direct absorption that is under 1 per μm, but can still matter in a thick piece, begins at the least direct gap of 6.74 eV.", "Some polarisation reaches 1 per μm at 7.86 eV, and at 8.15 eV all of them do, a spread of 0.29 eV. By axis, it is first reached at 7.86 eV across c and 8.15 eV along c.", "Up to 14 eV, the mean ε₂, smoothed, has peaks of 1.2 at 10.1 eV and 1.5 at 13.4 eV."]}, "run_times": {"this_property": ["HSE06 single point with band energies (30 atoms, 32 k-points, bands at 2 k-points): 54 s on 16 vCPUs (AMD EPYC).", "r²SCAN single point with independent-particle optics, 2 runs (30 atoms, 50 k-points): 31 s (1 k-point for the optics, 58 empty bands) and 18 min (92 empty bands) on 4 vCPUs (AMD EPYC).", "Together these used 86 vCPU-minutes."]}}